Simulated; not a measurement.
{"fragment": "ZrCl3", "formula": "ZrCl3", "face": "ZrSi₂(021)", "about": "Part of a network of reactions for the thermal atomic layer deposition of ZrSi2 on itself. The slab was cut from the crystal at rev-vdW-DF2's lattice (a = 3.698, b = 14.789, c = 3.674 Å), and is 8.9 Å thick, with its lowest 56% of atoms held and Si outermost. In rev-vdW-DF2 it had the lowest surface energy, by only 2.8%, of 36 endings of 9 low-index faces that aren't polar, each in its smallest cell, at chemical potentials midway between those of the film's equilibria with its two neighbouring solids. In rev-vdW-DF2's tests of this slab with Cl, CO and an adatom, a finer k-mesh than the energies' moved an energy of adsorption by up to 0.02 eV (1.3%), a wider cell (where the site was the same) by 0.03 eV (2.3%), and more held layers by 0.10 eV (7.1%), where the percentages are of those energies' mean size. By rev-vdW-DF2's static energies this ending would take up more Si even at the film's Si-poor limit, so a lone fragment here binds to a face that would probably be partly covered.", "method": "Plane-wave PAW DFT. rev-vdW-DF2 made the structures and vibrations, from starts that learned potentials proposed, and r²SCAN+rVV10, optB88-vdW and RPBE are single points on those structures. optB88-vdW is close kin to rev-vdW-DF2, so their agreement shows little, and RPBE has no dispersion, so it binds large fragments too weakly. A star marks what is adsorbed. Each fragment is alone in its cell on a clean face, where a film that grows is crowded and rough. Energies are electronic, with no zero-point energy unless they say so. The slab is Zr18Si36, with its lowest 30 atoms held, in a cell of 0.92 nm² by 27.5 Å, with a dipole correction. Its k-mesh is 2×2 shifted for structures and 3×3 for energies, which are extrapolated from a Gaussian smearing of 0.2 eV. Each energy had a search for lower electronic states. rev-vdW-DF2's also tested for a magnet, and the other methods have spin only where it found one. Free molecules and solids were relaxed in rev-vdW-DF2 too, in cells and meshes of their own, and each method has one cutoff for them and the slab. Atoms count as bonded within 1.22 times the sum of their covalent radii plus 0.1 Å, and hollows of different stacking aren't told apart. Wavenumbers are with the slab held still, so by the reduced mass the stretch of a bond to one of its atoms is too low, by up to about half where that atom is much the lighter.", "search": "The learned potential PET-MAD relaxed 112 starts, which were made by docking it at random sites. It then tried 64 changes to the lowest. Another learned potential relaxed 144 more starts. DFT relaxed 4 of the proposed structures.", "known_errors": ["Against 9 binding energies of H, O and small molecules on Ru, Rh and Ir, derived from measurements, the mean absolute error was 0.33 eV (29% of the mean size) in rev-vdW-DF2, 0.49 (43%) in r²SCAN+rVV10, 0.33 (29%) in optB88-vdW and 0.29 (25%) in RPBE. In rev-vdW-DF2, all of them were too strong. RPBE's error is mostly that of NH₃ and two alkanes, which it binds too weakly or not at all. In rev-vdW-DF2, 7 differences between them of over 0.2 eV (0.61 on average) were 25% off, and 100% had the right sign. So rev-vdW-DF2 missed our pass mark (0.2 eV and 25%, with differences under 50% off and 85% right in sign). Trends between faces are barely tested. No measured case had a halogen, a precursor or a large ligand, or was on Mo or a compound.", "In all 26 whole reactions that were checked against tabulated enthalpies (of metal halides, carbonyls and RuO₄), all four methods put the way from the gaseous precursor to the film too far uphill, by a mean 1.6 to 1.9 eV a molecule (47% to 57% of the mean size). Their spread doesn't show this error, and how it's shared among the steps is unknown.", "A random 75 early fragments were searched again, about three times as hard and from another seed. In rev-vdW-DF2 that found a state over 0.1 eV lower (3% of a mean formation energy) in 6 of them, by at most 0.8 eV. The larger ones among them had had about 50 to 65 starts on PET-MAD, where later ones have 112."], "first_starts_that_became_something_else_on_PET-MAD": {"ZrCl2* + Cl*": 3}, "adsorption_energy_eV": {"reaction": "ZrCl3(g) → ZrCl3*", "unpaired_electrons_in_the_gas": 1, "rev-vdW-DF2": -3.45, "r²SCAN+rVV10": -3.46, "optB88-vdW": -3.39, "RPBE": -2.07, "range": "1.39 eV, 45% of their mean size (0.07 eV without RPBE)", "signs": "agree"}, "formation_energy_eV": {"reaction": "Zr(solid) + 3 HCl(g) → ZrCl3* + 1.5 H2(g)", "rev-vdW-DF2": -6.15, "r²SCAN+rVV10": -6.49, "optB88-vdW": -6.33, "RPBE": -4.99, "range": "1.50 eV, 25% of their mean size (0.34 eV without RPBE)", "signs": "agree"}, "desorption": {"about": "Whole, by detailed balance with an ideal gas, assuming that every collision sticks with no barrier, on 15 sites a nm². It may react sooner. The adsorbate's atoms vibrate harmonically on a rigid slab, with imaginary modes and those under 50 cm⁻¹ raised to that, which understates the entropy of what is loosely bound.", "°C": [200, 300, 400], "rev-vdW-DF2_zero_point_change_on_adsorbing_eV": 0.03, "free_energy_of_adsorption_at_10_Pa_eV": {"rev-vdW-DF2": [-2.05, -1.77, -1.49], "r²SCAN+rVV10": [-2.05, -1.77, -1.49], "optB88-vdW": [-1.99, -1.71, -1.43], "RPBE": [-0.66, -0.39, -0.11]}, "log10_rate_constant_per_s": {"rev-vdW-DF2": [-18.0, -11.8, -7.5], "r²SCAN+rVV10": [-18.1, -11.8, -7.5], "optB88-vdW": [-17.4, -11.3, -7.0], "RPBE": [-3.3, 0.3, 2.9], "range": [14.8, 12.1, 10.4], "range_without_RPBE": [0.7, 0.5, 0.5]}}, "in_rev-vdW-DF2": {"bonded": "Zr to 3 Si and 3 Zr; Cl to 1 Zr (×2)", "bonds_to_the_slab_Å": {"Zr1–Si(s)": [2.68, 2.68, 3.11], "Zr1–Zr(s)": [3.47, 3.47, 3.7], "Cl2–Zr(s)": [2.73], "Cl4–Zr(s)": [2.73]}, "own_bonds_Å": {"Zr1–Cl2": 2.52, "Zr1–Cl3": 2.35, "Zr1–Cl4": 2.52}, "bader_charge_e": -0.08, "bader_charges_e": {"Zr1": 1.84, "Cl2": -0.67, "Cl3": -0.59, "Cl4": -0.67}, "work_function_eV": {"clean": 4.95, "with_it": 5.28}, "d_band_centre_of_the_bonded_atoms_when_clean_eV": 1.3, "largest_move_of_a_slab_atom_Å": 0.22, "wavenumbers_cm-1": "45 53 79 81 114 128 135 148 174 266 280 372", "poses_and_their_eV_above_it_on_the_structures_mesh": [["Zr to 3 Si and 3 Zr; Cl to 1 Zr (×2)", 0.0], ["Zr to 3 Si and 3 Zr; Cl to 1 Zr (×2)", 0.17], ["Zr to 2 Si and 2 Zr; Cl to 1 Zr (×2)", 0.64]], "structure_Å": "Zr1 0.00 0.00 1.19; Cl2 -0.50 2.40 1.78; Cl3 1.51 -1.01 2.68; Cl4 -2.41 -0.44 1.78; Si(s) -0.09 0.06 -1.92; Zr(s) 2.24 -1.51 -1.33; Zr(s) -2.72 -0.40 -0.93; Zr(s) -0.66 2.66 -0.93; Si(s) 1.73 1.14 -0.50; Si(s) -0.40 -2.03 -0.50"}, "run_times": ["a search for a fragment's poses with the learned potential PET-MAD (58 atoms): 230 s on 16 vCPUs (AMD EPYC).", "relaxations with a learned potential, and not DFT (58 atoms): 19 s on one shared H100.", "rev-vdW-DF2 relaxation of a slab, 5 runs (54 to 58 atoms): 18 to 95 s each on 16 vCPUs (AMD EPYC).", "rev-vdW-DF2 single point on a slab, with a search for lower electronic states, 3 runs (54 to 58 atoms): 10 to 330 s each on 16 vCPUs (AMD EPYC, Intel Xeon).", "r²SCAN+rVV10 single point on a slab, with a search for lower electronic states, 2 runs (54 to 58 atoms): 174 to 227 s each on 16 vCPUs (Intel Xeon).", "optB88-vdW single point on a slab, with a search for lower electronic states, 2 runs (54 to 58 atoms): 25 to 75 s each on 16 vCPUs (AMD EPYC, Intel Xeon).", "RPBE single point on a slab, with a search for lower electronic states, 2 runs (54 to 58 atoms): 25 to 42 s each on 16 vCPUs (AMD EPYC, Intel Xeon).", "rev-vdW-DF2 force constants of an adsorbate by finite differences in the DFT code (58 atoms): 444 s on 16 vCPUs (AMD EPYC)."]}